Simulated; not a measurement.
{"formula": "ZnHfO3", "space_group": "R-3c", "property": "Seebeck coefficient against doping and temperature", "of": {"carriers": "holes"}, "method": {"name": "Boltzmann equation at a constant relaxation time, on r²SCAN's bands with spin–orbit coupling", "program": "The DFT code and BoltzTraP2 26.3.1", "known_error": "In our only tests with gaps over 1 eV in r²SCAN, on three oxides and TiCoSb, whose gaps reach 2.2 eV, it fell short of all 14 measured coefficients, typically by a third."}, "notes": ["BoltzTraP2 interpolated the bands from 104 k-points that symmetry leaves distinct, and misses further points near the edges by about 2 meV.", "Each mass is that of one parabolic band with as many holes and the same conductivity or Seebeck coefficient.", "The values without an axis are for grains of all orientations side by side.", "While one sign of carrier conducts, the coefficient depends on how the relaxation time changes with energy, and not on its length. The second set of values has scattering in proportion to the density of states, which in doped crystals missed measurements by more, nearly always falling short, and sometimes had the wrong sign.", "Doping only moves the Fermi level in the static crystal's bands, which is crude at 10²¹ per cm³. Phonon drag and polarons are left out, and whether the crystal can be so doped or so heated isn't calculated.", "The remaining notes are on the crystal's structure and ground state.", "The gap in r²SCAN is typically 20 to 30% too narrow, by our tests."], "caution": "Some of these results are doubtful; see the notes after them.", "structure": {"cell": {"a": 5.321, "c": 14.444}, "sites": [["Zn", "6a", 0, 0, 0.25], ["Hf", "6b", 0, 0, 0], ["O", "18e", 0.3599, 0, 0.25]], "relaxed_in": "r²SCAN", "starting_structure": "a calculated one from the Open Quantum Materials Database"}, "values": {"net_doping_per_cm3": [1e+18, 1e+19, 1e+20, 1e+21], "seebeck_coefficient_microvolt_per_K": {"300 K": [650, 452, 256, 94], "600 K": [760, 562, 366, 190], "900 K": [833, 635, 438, 251]}, "seebeck_coefficient_with_scattering_by_density_of_states_microvolt_per_K": {"300 K": [603, 405, 209, 29], "600 K": [683, 485, 288, 103], "900 K": [746, 547, 350, 162]}, "seebeck_coefficient_by_axis_microvolt_per_K": {"a": {"300 K": [650, 452, 255, 92], "600 K": [758, 560, 364, 188], "900 K": [832, 633, 436, 249]}, "c": {"300 K": [657, 459, 266, 113], "600 K": [773, 575, 379, 200], "900 K": [848, 650, 452, 264]}}, "conductivity_over_relaxation_time_1e18_per_ohm_m_s": {"300 K": [0.02, 0.2, 1.9, 15], "600 K": [0.014, 0.14, 1.4, 12], "900 K": [0.011, 0.11, 1.1, 10]}, "conductivity_over_relaxation_time_by_axis_1e18_per_ohm_m_s": {"a": {"300 K": [0.027, 0.27, 2.6, 20], "600 K": [0.019, 0.19, 1.9, 16], "900 K": [0.015, 0.15, 1.5, 14]}, "c": {"300 K": [0.006, 0.06, 0.59, 5.1], "600 K": [0.0049, 0.048, 0.48, 4.4], "900 K": [0.0041, 0.041, 0.4, 3.8]}}, "fermi_level_below_the_valence_band_top_eV": {"300 K": [-0.14, -0.08, -0.01, 0.08], "600 K": [-0.34, -0.22, -0.1, 0.04], "900 K": [-0.57, -0.39, -0.21, -0.02]}, "conductivity_mass_in_electron_masses": {"300 K": [1.4, 1.4, 1.5, 1.9], "600 K": [2.0, 2.0, 2.0, 2.3], "900 K": [2.5, 2.5, 2.5, 2.7]}, "seebeck_mass_in_electron_masses": {"300 K": [3.4, 3.4, 3.3, 3.3], "600 K": [3.9, 3.9, 4.0, 4.4], "900 K": [4.6, 4.6, 4.7, 4.9]}, "highest_power_factor_over_relaxation_time_1e10_W_per_m_K2_s": {"300 K": 16, "600 K": 45, "900 K": 66}, "doping_at_that_power_factor_per_cm3": {"300 K": 3e+20, "600 K": 1e+21, "900 K": 1e+21}, "seebeck_coefficient_at_that_power_factor_microvolt_per_K": {"300 K": 164, "600 K": 190, "900 K": 251}, "gap_of_these_bands_eV": 4.11}, "ground_state": {"method": "r²SCAN", "program": "dft", "energy_above_hull_meV_per_atom": 79, "magnetic_order": "none"}, "notes_on_the_results": {"notes": ["The bands have a gap of 4.11 eV, against a gap of 4.12 eV without spin–orbit coupling.", "Within 0.3 eV of their top, the valence bands have maxima at Γ (one valley, shared by 2 bands), at Γ (one valley, 0.14 eV lower), at Γ (one valley, 0.18 eV lower), at the zone-boundary point k = (0, 0, 1.5) (one valley, 0.20 eV lower) and further off at other points. Here k is in the reciprocal axes of the conventional cell. Valleys with a barrier of under 15 meV between them count as one.", "The highest power factor is sought among the dopings of 10¹⁷ to 10²¹ per cm³ that give the coefficient the carriers' own sign, and leave the Fermi level within 0.5 eV of the gap. At 600 and 900 K it is still rising at one of those limits."]}, "run_times": {"this_property": ["r²SCAN+SOC single point with band energies, 3 runs (10 atoms, 108 k-points): from 14 s (bands at 44 k-points) to 37 s (bands at 67 k-points) on 4 vCPUs, summing to 66 s.", "BoltzTraP2, band interpolation and Boltzmann transport (10 atoms, 8 bands, 104 irreducible k-points): 8 s on 4 vCPUs (AMD EPYC).", "BoltzTraP2, band interpolation and search for valleys (10 atoms, 8 bands, 104 irreducible k-points): 5 s on 4 vCPUs (AMD EPYC).", "Together these used 5.3 vCPU-minutes."]}}